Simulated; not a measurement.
{"formula": "K2Cu3PdF12", "space_group": "C2", "property": "magnetic ground state among collinear orders", "method": {"name": "r²SCAN", "program": "dft", "known_error": "On insulators without a U in our tests, it told rightly whether a magnet has a net moment or is an antiferromagnet in 124 of 135, missed measured ordered moments by 0.4 μB on average, and gave an order to 9 of 22 that really have none. Its competing phases and elements may have used any of our builds. Put on one zero, their energies agreed within 0.13 meV per atom in nine of ten, but about one magnetic run in fifty ended in another state."}, "notes": ["The moments are spins alone, and a site's is that within a sphere whose radius is about 0.4 of its atom's shortest bond.", "A label such as Cu1 counts that element's sites, in the structure's order."], "caution": "Some of these results are doubtful; see the notes after them.", "structure": {"cell": {"a": 12.019, "b": 7.006, "c": 7.675, "beta": 121.49}, "sites": [["K", "4c", 0.096, 0, 0.3123], ["Cu", "2a", 0, 0.5526, 0], ["Cu", "4c", 0.2474, 0.3107, 0.0003], ["Pd", "2b", 0, 0.5725, 0.5], ["F", "4c", 0.0871, 0.5779, 0.3484], ["F", "4c", 0.1147, 0.7753, 0.6685], ["F", "4c", 0.1186, 0.3756, 0.6751], ["F", "4c", 0.1211, 0.753, 0.0587], ["F", "4c", 0.1248, 0.3566, 0.0795], ["F", "4c", 0.179, 0.0598, 0.9389]], "relaxed_in": "r²SCAN", "starting_structure": "a calculated one from the Alexandria database"}, "values": {"magnetic_order": "antiferromagnetic", "kind_of_order_is_decided_in_this_method": false, "net_moment_μB_per_formula_unit": 0.0, "site_moments_μB": {"Cu1": [0.76, -0.76], "Cu2": [0.77, -0.77], "F5": [0.11, -0.11]}, "list_of_orders": [{"order": "spins opposed in 2/3 of the Cu–Cu pairs at 3.47 Å, 2/3 at 6.02 Å and 1/3 at 6.83 Å", "energy_meV_per_magnetic_atom": -23}, {"order": "spins opposed in 2/3 of the Cu–Cu pairs at 3.47 Å, 2/3 at 6.02 Å and 2/3 at 6.83 Å", "energy_meV_per_magnetic_atom": -23}, {"order": "the ground state's order (spins opposed in 2/3 of the Cu–Cu pairs at 3.47 Å, 1/3 at 6.02 Å and 1/3 at 6.83 Å)", "energy_meV_per_magnetic_atom": -22}, {"order": "spins opposed in 1/3 of the Cu–Cu pairs at 3.47 Å, 2/3 at 6.02 Å and 2/3 at 6.83 Å", "energy_meV_per_magnetic_atom": -11.6}, {"order": "parallel spins", "energy_meV_per_magnetic_atom": 0}]}, "ground_state": {"method": "r²SCAN", "program": "dft", "energy_above_hull_meV_per_atom": 30}, "notes_on_the_results": {"notes": ["By their coarse meshes of k-points, the list's energies can be several meV off.", "The crystal's relaxation began in space group R-3m with 18 atoms in the primitive cell, and didn't keep that symmetry.", "The magnetic order is undecided, since the lowest states are too close to rank with confidence. One of them has a net moment of 1.0 μB per formula unit, and the values are for another. Spins are parallel out to 3.42 Å, and opposed in all of the Cu2–Cu2 pairs at 3.50 Å and in all of the Cu1–Cu2 pairs at 3.53 Å. The spins form (010) layers 1.8 Å apart, two up and two down.", "This is the lowest state found from seven collinear starts. The list's distances and energies, per Cu, are from rougher runs with fewer k-points, on the structure relaxed from parallel spins. With the two compared states relaxed and with the full k-points, this state lies 30 meV per Cu below parallel spins. The order that is lowest in the list has no final run to set against this one, so the pattern of the opposed spins is in doubt. The list leaves out further states, from +0.3 up.", "Without a U, the gap in r²SCAN of a compound with moments on an open d shell can be several times too narrow."]}}